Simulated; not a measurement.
{"material": "amorphous SiO₂/largely crystalline HfO₂ with an oxide layer of 75% Gd and 25% Ba", "family": "dipole layers between amorphous silica and largely crystalline hafnia", "design": {"dopant": "Ba", "codopant": "Gd", "share": 75}, "added_cations_1e14_per_cm2": {"Ba": 1.81, "Gd": 5.44}, "method": "Learned potentials made this structure. NEP89 quenched the two films, and PET-MAD relaxed them, and then, with every mass set to 25 u, melted the middle of the stack at 5000 K, held it at 3200 K for 4.5 ps, cooled it to 1400 K in 9 ps and then to 100 K, and relaxed it. r²SCAN in VASP at 420 eV (PAW, Γ point, dipole correction) then relaxed it for up to 12 steps, towards 0.12 eV/Å. Atoms tagged 0 stayed where the potentials put them, and those tagged 2 moved as one body. A threshold shift is the vacuum step of a blank, which is the same stack with a layer of HfO₂, less this stack's. The learned potential is poor for open 4f shells, so it melted Y in place of Gd, and only the DFT relaxation tells the two apart. There Gd is trivalent, with its 4f electrons held in the core, so their levels are left out of the gap. Our DFT code has no PAW file of Eu, Gd or Yb with 4f in the core, so VASP calculated these cells. The undoped ones are our DFT code's.", "check_against_measurements": "This method missed its check: for six elements, differences between mean shifts were 0.32 V off, where 0.25 was allowed and predicting no change gives 0.44. That supports a large change's direction, and not its size. The other quantities are unchecked. No measured shift was compared for Ba. Measured with Gd alone, in other stacks: about −0.35 V from a cap of unknown dose, though +0.11 V without the gate's silicon overlayer (Caraveo-Frescas et al., Applied Physics Letters, 2012).", "limits": "There is no silicon channel, gate metal or fixed charge, and the layer was put at the interface by hand. The potentials have no explicit long-range electrostatics. PET-MAD's energies favour large dipoles more than r²SCAN's do, so it probably exaggerates differences between layers. The slab's free faces can set its gap. The melt's height is fixed by an assumed volume for each oxide, which the added thickness mostly repeats.", "note": "This is one small glass. Its step scatters from glass to glass by 0.6 to 1.2 V, depending on the layer, so only the mean of many is a prediction. A state's shares are of its weight inside VASP's PAW spheres, and another division would give other shares.", "zero_of_the_shifts": "The blank only adds HfO₂ to HfO₂, which should shift nothing, yet its vacuum step lies 0.26 ± 0.05 V from that of the stack with no layer, for an unknown cause. So the zero of these shifts is unsure by about that much, and those from the blank were mostly more negative than the measured ones.", "threshold_shift_of_all_cells_V": {"mean": -0.857, "standard_error": 0.074, "cells": 128, "mean_from_the_stack_with_no_layer": -0.592}, "r2SCAN": {"vacuum_step_hafnia_less_silica_eV": -0.164, "slab_gap_eV": 4.143, "highest_filled_state_shares": {"O": 0.95, "Si": 0.0, "Hf": 0.05, "Ba": 0.0, "Gd": 0.0}, "lowest_empty_state_shares": {"O": 0.36, "Si": 0.1, "Hf": 0.06, "Ba": 0.02, "Gd": 0.46}, "threshold_shift_V": -1.407, "largest_force_left_eV_per_angstrom": 0.367, "dopants": {"Ba": {"effective_coordination_number": 5.32, "oxygen_bond_angstrom": 2.681, "share_of_its_oxygens_on_Si": 0.69, "share_of_its_oxygens_on_Hf": 0.38}, "Gd": {"effective_coordination_number": 5.07, "oxygen_bond_angstrom": 2.255, "share_of_its_oxygens_on_Si": 0.42, "share_of_its_oxygens_on_Hf": 0.54}}, "Si_O_Si_bridges": 43, "oxygens_on_one_Si": 10, "O_O_bonds": 0}, "structure_from_the_learned_potentials": {"cell_angstrom": [10.5, 10.5, 29.0], "elements": "O Si Si O O Si Si O O Si O O O O O O Si Si O O O O O Si O O O O O Si O O Si Si Si O O O O O Si O Si O O Si O Si O O O O O O Si Si Si O Si O Si O O O O O Si Si Si O O O O O O O Hf O O Hf Hf O Hf O Hf O O Hf O O O Hf O O Hf O Hf O O Hf O O O O Hf O O O Hf Hf O O O Hf O Hf O Hf O O O Hf O Hf O Hf O O O Hf O O Hf O O Hf O Hf O O O Hf O O O O Ba O O Gd O Ba Gd Gd O O O O Gd Gd O O Gd", "tags": "0111011010010010000011001111000001011000110100110100011000110100110110001221211212112121121222211112112222122112222121112112211212111221221121221111111111111111111", "positions_angstrom": [[3.617, 1.126, 7.184], [9.475, 10.296, 13.949], [10.459, 8.03, 12.194], [8.081, 1.098, 10.009], [2.63, 7.328, 5.357], [7.114, 2.037, 10.894], [1.524, 1.366, 10.709], [6.095, 4.151, 5.594], [8.475, 4.802, 13.588], [1.507, 3.139, 5.98], [9.418, 0.23, 5.811], [1.794, 8.221, 9.706], [2.141, 4.634, 5.741], [0.182, 6.115, 5.803], [6.06, 2.85, 9.954], [10.441, 2.784, 5.648], [6.279, 2.517, 5.785], [1.749, 6.162, 6.133], [7.219, 9.412, 6.663], [8.988, 1.961, 7.734], [2.022, 10.43, 11.253], [9.956, 9.528, 12.595], [2.459, 2.173, 5.083], [8.832, 9.543, 6.764], [5.353, 0.066, 14.18], [4.038, 8.81, 10.65], [9.902, 7.671, 10.719], [4.12, 0.57, 18.062], [9.32, 8.074, 6.368], [2.61, 7.685, 8.453], [4.846, 8.746, 6.124], [6.202, 2.205, 7.384], [6.778, 5.261, 6.585], [5.13, 6.238, 12.492], [9.443, 6.507, 6.739], [0.184, 1.208, 9.794], [6.251, 1.135, 11.908], [1.699, 2.822, 7.575], [9.465, 6.393, 8.371], [7.808, 2.2, 5.333], [9.656, 6.181, 10.025], [5.52, 6.795, 10.955], [3.26, 8.761, 5.901], [8.305, 5.618, 10.85], [5.09, 1.649, 5.068], [9.194, 1.832, 6.109], [2.754, 1.833, 9.71], [2.441, 8.915, 11.014], [9.324, 9.931, 8.262], [7.98, 3.137, 11.732], [3.969, 6.852, 8.767], [2.619, 8.9, 7.378], [6.53, 4.688, 8.085], [10.414, 1.131, 14.21], [6.421, 1.037, 13.538], [3.077, 2.262, 8.211], [6.088, 8.315, 7.03], [6.265, 6.781, 6.54], [7.783, 4.745, 12.113], [1.553, 2.418, 11.915], [3.602, 1.123, 5.553], [8.541, 5.974, 16.359], [8.343, 5.433, 6.24], [1.749, 6.509, 7.741], [5.231, 7.206, 13.76], [0.356, 5.203, 10.299], [5.746, 3.326, 8.462], [9.305, 0.918, 8.969], [4.974, 7.735, 9.797], [5.972, 8.356, 8.663], [3.092, 10.142, 5.05], [4.138, 3.494, 8.311], [6.864, 7.947, 18.271], [0.381, 7.879, 21.926], [0.43, 9.63, 23.881], [6.852, 6.19, 20.235], [1.796, 9.628, 22.406], [1.602, 7.914, 18.293], [9.564, 9.613, 20.139], [7.045, 2.622, 22.424], [8.116, 9.637, 18.731], [5.633, 0.876, 21.936], [5.529, 4.336, 19.723], [4.365, 4.325, 17.974], [9.636, 4.372, 23.516], [9.635, 5.963, 19.503], [8.488, 9.626, 23.946], [5.463, 7.818, 19.817], [9.659, 2.898, 19.44], [8.156, 4.371, 22.138], [4.344, 6.05, 19.82], [7.045, 6.122, 22.424], [3.231, 9.626, 23.94], [8.49, 6.126, 23.946], [1.796, 2.627, 22.403], [6.829, 9.606, 20.299], [0.228, 7.821, 19.799], [1.493, 0.516, 18.188], [6.852, 2.58, 20.212], [7.048, 9.624, 22.42], [1.551, 2.57, 20.191], [1.548, 9.589, 20.315], [5.675, 2.622, 23.897], [5.629, 4.371, 21.938], [1.794, 6.128, 22.406], [2.911, 7.879, 22.122], [3.672, 6.127, 16.184], [8.159, 7.874, 22.133], [9.635, 7.874, 23.516], [0.501, 4.411, 19.808], [1.531, 6.188, 20.323], [5.63, 7.867, 21.937], [8.489, 2.621, 23.95], [9.637, 0.875, 23.515], [5.675, 6.12, 23.897], [3.157, 6.062, 18.083], [0.379, 4.377, 21.925], [0.213, 0.882, 19.715], [4.317, 9.631, 20.22], [9.285, 0.739, 18.218], [0.432, 2.628, 23.882], [8.077, 6.306, 18.296], [4.348, 2.584, 19.84], [4.378, 4.376, 23.518], [5.674, 9.624, 23.887], [9.904, 5.823, 14.882], [2.634, 9.206, 15.625], [2.913, 0.876, 22.12], [6.778, 0.773, 18.268], [4.378, 7.875, 23.518], [8.214, 2.908, 16.462], [6.481, 2.495, 14.229], [8.026, 2.452, 18.334], [2.909, 4.38, 22.122], [0.431, 6.126, 23.883], [5.42, 0.883, 19.807], [0.384, 0.882, 21.924], [4.379, 0.874, 23.517], [7.072, 4.459, 18.312], [0.214, 3.991, 14.765], [8.162, 0.874, 22.13], [2.915, 9.534, 18.805], [3.232, 2.627, 23.933], [3.232, 6.129, 23.938], [1.674, 4.548, 18.185], [0.959, 6.897, 15.504], [2.596, 4.669, 10.527], [2.965, 2.099, 15.768], [3.595, 5.699, 12.614], [2.878, 2.592, 18.156], [9.435, 8.12, 18.096], [5.926, 4.702, 15.658], [0.584, 8.794, 16.466], [1.578, 2.505, 14.154], [1.695, 8.104, 12.242], [8.023, 0.546, 13.716], [10.009, 6.94, 13.242], [9.453, 9.36, 15.225], [4.08, 0.256, 15.847], [3.068, 7.248, 14.51], [6.213, 5.0, 12.492], [4.123, 7.988, 18.249], [8.718, 2.704, 14.467]]}, "structure_after_r2SCAN": {"cell_angstrom": [10.5, 10.5, 29.0], "elements": "O Si Si O O Si Si O O Si O O O O O O Si Si O O O O O Si O O O O O Si O O Si Si Si O O O O O Si O Si O O Si O Si O O O O O O Si Si Si O Si O Si O O O O O Si Si Si O O O O O O O Hf O O Hf Hf O Hf O Hf O O Hf O O O Hf O O Hf O Hf O O Hf O O O O Hf O O O Hf Hf O O O Hf O Hf O Hf O O O Hf O Hf O Hf O O O Hf O O Hf O O Hf O Hf O O O Hf O O O O Ba O O Gd O Ba Gd Gd O O O O Gd Gd O O Gd", "tags": "0111011010010010000011001111000001011000110100110100011000110100110110001221211212112121121222211112112222122112222121112112211212111221221121221111111111111111111", "positions_angstrom": [[3.617, 1.126, 7.184], [9.69, 10.094, 13.887], [10.61, 7.868, 12.118], [8.091, 1.028, 9.957], [2.63, 7.328, 5.357], [7.158, 1.984, 10.84], [1.557, 1.315, 10.701], [6.095, 4.151, 5.594], [8.551, 4.713, 13.495], [1.507, 3.139, 5.98], [9.418, 0.23, 5.811], [1.84, 8.298, 9.69], [2.141, 4.634, 5.741], [0.182, 6.115, 5.803], [6.097, 2.833, 9.94], [10.441, 2.784, 5.648], [6.279, 2.517, 5.785], [1.749, 6.162, 6.133], [7.219, 9.412, 6.663], [8.988, 1.961, 7.734], [2.111, 10.417, 11.311], [10.099, 9.349, 12.506], [2.459, 2.173, 5.083], [8.832, 9.543, 6.764], [5.702, -0.39, 13.918], [4.108, 8.767, 10.67], [10.047, 7.526, 10.649], [4.687, 0.047, 17.873], [9.32, 8.074, 6.368], [2.61, 7.685, 8.453], [4.846, 8.746, 6.124], [6.202, 2.205, 7.384], [6.778, 5.261, 6.585], [5.276, 6.061, 12.406], [9.443, 6.507, 6.739], [0.22, 1.14, 9.784], [6.327, 1.063, 11.847], [1.699, 2.822, 7.575], [9.465, 6.393, 8.371], [7.808, 2.2, 5.333], [9.705, 6.07, 9.97], [5.62, 6.745, 10.914], [3.26, 8.761, 5.901], [8.35, 5.55, 10.786], [5.09, 1.649, 5.068], [9.194, 1.832, 6.109], [2.779, 1.781, 9.691], [2.519, 8.901, 11.025], [9.324, 9.931, 8.262], [8.118, 3.028, 11.646], [3.969, 6.852, 8.767], [2.619, 8.9, 7.378], [6.53, 4.688, 8.085], [10.664, 0.904, 14.117], [6.65, 0.778, 13.43], [3.077, 2.262, 8.211], [6.088, 8.315, 7.03], [6.265, 6.781, 6.54], [7.878, 4.628, 12.023], [1.554, 2.423, 11.851], [3.602, 1.123, 5.553], [8.815, 5.537, 16.184], [8.343, 5.433, 6.24], [1.749, 6.509, 7.741], [5.495, 6.868, 13.76], [0.337, 4.998, 10.168], [5.746, 3.326, 8.462], [9.335, 0.906, 8.955], [5.013, 7.697, 9.798], [5.972, 8.356, 8.663], [3.092, 10.142, 5.05], [4.138, 3.494, 8.311], [7.407, 7.39, 18.082], [1.048, 7.307, 21.667], [1.097, 9.058, 23.622], [7.479, 5.64, 20.008], [2.463, 9.056, 22.147], [2.132, 7.405, 18.056], [10.184, 9.046, 19.895], [7.711, 2.049, 22.165], [8.682, 9.064, 18.511], [6.3, 0.304, 21.677], [6.136, 3.786, 19.512], [4.892, 3.873, 17.817], [10.303, 3.8, 23.257], [10.243, 5.39, 19.3], [9.155, 9.054, 23.687], [6.032, 7.265, 19.607], [10.268, 2.288, 19.197], [8.823, 3.799, 21.879], [4.968, 5.505, 19.682], [7.711, 5.55, 22.165], [3.898, 9.054, 23.681], [9.157, 5.554, 23.687], [2.462, 2.055, 22.144], [7.445, 9.055, 20.081], [0.822, 7.252, 19.568], [2.028, -0.097, 17.946], [7.487, 1.989, 19.983], [7.715, 9.051, 22.161], [2.154, 1.998, 19.958], [2.18, 9.03, 20.08], [6.341, 2.05, 23.638], [6.296, 3.799, 21.679], [2.461, 5.556, 22.147], [3.577, 7.306, 21.863], [3.895, 5.631, 16.096], [8.826, 7.301, 21.874], [10.301, 7.302, 23.257], [1.042, 3.826, 19.594], [2.197, 5.617, 20.022], [6.297, 7.295, 21.678], [9.156, 2.049, 23.69], [10.304, 0.303, 23.256], [6.342, 5.548, 23.638], [3.603, 5.54, 18.06], [1.046, 3.805, 21.666], [0.806, 0.306, 19.496], [4.934, 9.073, 19.964], [9.888, 0.125, 17.976], [1.099, 2.055, 23.623], [8.615, 5.746, 18.172], [5.0, 2.042, 19.623], [5.044, 3.803, 23.259], [6.341, 9.052, 23.628], [10.144, 5.621, 14.74], [3.017, 8.866, 15.573], [3.58, 0.304, 21.861], [7.368, 0.192, 18.043], [5.045, 7.302, 23.259], [8.796, 2.338, 16.276], [6.653, 2.172, 14.245], [8.61, 1.858, 18.119], [3.576, 3.808, 21.863], [1.097, 5.554, 23.624], [6.028, 0.323, 19.581], [1.051, 0.309, 21.665], [5.046, 0.302, 23.258], [7.668, 3.873, 18.142], [0.468, 3.834, 14.492], [8.828, 0.302, 21.87], [3.51, 8.97, 18.554], [3.899, 2.055, 23.674], [3.899, 5.557, 23.678], [2.17, 3.987, 17.979], [1.162, 6.697, 15.373], [2.591, 4.616, 10.492], [3.271, 1.674, 15.664], [3.714, 5.604, 12.483], [3.44, 2.104, 17.993], [9.961, 7.525, 17.928], [6.235, 4.539, 15.525], [0.918, 8.638, 16.417], [1.858, 2.256, 14.103], [1.818, 7.992, 12.185], [8.27, 0.359, 13.53], [10.202, 6.724, 13.11], [9.692, 9.166, 15.169], [4.505, -0.096, 15.639], [3.268, 6.877, 14.52], [6.273, 4.763, 12.298], [4.665, 7.393, 18.071], [8.966, 2.538, 14.211]]}, "run_times": ["melt and quench of 2 cells with the learned potential PET-MAD, 64 runs (163 atoms): 2,073 to 5,103 s each on 4 vCPUs (AMD EPYC, Intel Xeon).", "r²SCAN relaxation in VASP, 128 runs (163 atoms): 1,079 to 4,768 s each on 16 vCPUs (AMD EPYC, Intel Xeon).", "HSE06 single point in VASP, 4 runs (163 atoms): 1,829 to 2,457 s each on 16 vCPUs (AMD EPYC, Intel Xeon)."]}